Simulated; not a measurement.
{"formula": "NaAlNpO5", "space_group": "C2/c", "property": "relaxed structure and formation energy", "method": {"name": "r²SCAN+U (U = 1 eV on Np)", "program": "dft", "known_error": "On 18 oxides and halides of Np and Pu in our tests, each left out of the fit of its elements' energies, it missed measured formation enthalpies by 0.04 eV per atom on average, but, partly against estimated enthalpies, it put some halides 0.05 to 0.27 too low."}, "notes": ["A learned potential took the relaxation's first steps, and DFT finished it. No distortion of lower symmetry was looked for, except any that an order of spins or orbitals brings, so the crystal may be unstable against one.", "The values with spin–orbit coupling rest on a further run, with no atom moved and the spins started along c. All the others leave it out.", "The hull is built from a list of measured and predicted phases of these elements, in the same method. Most of those were relaxed by a learned potential and then loosely by DFT, which in a few left the potential's cell as it was.", "The energies of the metals with a U, and of O₂, F₂ and Cl₂, each have a shift that is fitted to measured formation enthalpies.", "A label such as O1 counts that element's sites, in the structure's order.", "The formation energy is relative to bcc Na, fcc Al, Np's fitted energy and O₂'s fitted energy.", "Our list of phases has no other structure of this formula, so none was compared.", "The moments on neptunium are the spins alone, without the orbital moment, which opposes the spin and is usually as large or larger. The real moments on neptunium, and their order, may be quite different, or they may vanish.", "Neptunium has no stable isotope, so this crystal is radioactive.", "Its gap is called direct or indirect in the zone of the magnetic cell, which is twice as large as the crystal's primitive cell and folds its bands.", "The formation energy isn't corrected for spin–orbit coupling.", "In our tests on NpO₂ and PuO₂, the gap in r²SCAN+U was 0.9 to 1.4 eV too narrow (against the measured gaps in McCleskey et al., J. Appl. Phys. 113, 013515, 2013).", "With spin–orbit coupling a gap in r²SCAN+U is usually too narrow, so it needn't be nearer the real one than the gap without.", "r²SCAN+U can choose the wrong magnetic order, or give one to a crystal that really has none."], "caution": "Some of these results are doubtful; see the notes after them.", "values": {"formation_energy_eV_per_atom": -2.883, "energy_above_hull_meV_per_atom": 82, "band_gap_eV": 2.61, "gap_is_direct": false, "least_direct_gap_eV": 2.66, "density_g_per_cm3": 5.48, "volume_Å3_per_atom": 13.89, "magnetic_order": "antiferromagnetic", "kind_of_order_is_decided_in_this_method": true, "net_moment_μB_per_formula_unit": 0.0, "band_gap_with_spin_orbit_eV": 2.14, "dimensions_of_bonding": 3, "is_polar": false, "nearest_neighbours_Å": {"Al–O": 1.76, "Np–O": 2.04, "Na–O": 2.31}, "neighbours": {"Na": "7 O (5 at 2.31 to 2.50 and 2 at 2.98 Å) [2 more O at 3.55 Å]", "Al": "4 O (2 at 1.76 and 2 at 1.77 Å) [AlO₄ tetrahedron, angles 102 to 113°]", "Np": "6 O (2 at 2.04, 2 at 2.06 and 2 at 2.09 Å) [NpO₆ octahedron]", "O1": "2 Np at 2.09 Å (137° apart) and 1 Na at 2.31 Å", "O2": "1 Al at 1.77 Å, 1 Np at 2.06 Å and 2 Na at 2.50 and 2.98 Å", "O3": "1 Al at 1.76 Å, 1 Np at 2.04 Å and 1 Na at 2.49 Å"}, "shortest_distances_of_other_pairs_Å": {"Na–Al": 3.19, "Al–Np": 3.45, "Na–Np": 3.49, "Np–Np": 3.89}, "lowest_mixture_of_other_formulas": [{"formula": "Na2Np2O7", "space_group": "C2/m", "share_of_atoms": 0.688, "formation_energy_eV_per_atom": -2.768, "structure_is_by_analogy": true}, {"formula": "Al2O3", "space_group": "R-3c", "share_of_atoms": 0.312, "formation_energy_eV_per_atom": -3.397, "structure_is_from": "the Materials Project"}], "energy_above_that_mixture_meV_per_atom": 82}, "structure": {"cell": {"a": 6.933, "b": 9.119, "c": 7.785, "beta": 115.43}, "sites": [["Na", "4e", 0, 0.3373, 0.25], ["Al", "4e", 0, 0.6871, 0.25], ["Np", "4a", 0, 0, 0], ["O", "4e", 0, 0.0837, 0.25], ["O", "8f", 0.1061, 0.2004, 0.6269], ["O", "8f", 0.1912, 0.4343, 0.9092]], "relaxed_in": "r²SCAN+U (U = 1 eV on Np)", "before_relaxation": {"source": "a calculated one from the Alexandria database", "space_group": "C2/c", "cell": {"a": 7.097, "b": 9.188, "c": 7.886, "beta": 115.86}, "sites": [["Na", "4e", 0, 0.3344, 0.25], ["Al", "4e", 0, 0.685, 0.25], ["Np", "4a", 0, 0, 0], ["O", "4e", 0, 0.0797, 0.25], ["O", "8f", 0.0967, 0.203, 0.621], ["O", "8f", 0.1936, 0.4374, 0.903]]}}, "notes_on_the_results": {"notes": ["Through its 7 O, Na shares edges with 2 Na, 1 Al and 4 Np, and corners with 4 Al. Through its 4 O, Al shares an edge with 1 Na, and corners with 4 Na and 4 Np. Through its 6 O, Np shares edges with 4 Na, and corners with 4 Al and 2 Np (Np–O–Np 137°).", "Occupations of the f shells' natural orbitals, out of 1 for each spin, with U = 1 eV on Np: Np, majority 1.00, 0.38, 0.36, 0.33, 0.14, 0.13, 0.12 and minority 0.28, 0.26, 0.23, 0.13 × 2, 0.11, 0.00. These 5f orbitals are found without spin–orbit coupling, which would mix them, so the real states are combinations of them.", "The electrons with a U may settle in several states, and this is the lowest that a search found in this cell."]}, "run_times": {"relaxation_and_ground_state": ["The learned potential PET-OMat, first guess at the structure, which DFT may not use (16 atoms): 7 s on 4 vCPUs (AMD EPYC).", "r²SCAN+U single point, 10 runs: from 4 s (16 atoms, 30 k-points, light settings) to 38 s (32 atoms, 12 k-points, spin-polarised, light settings) on 4 vCPUs, summing to 3.3 min.", "r²SCAN+U single point, 9 runs (spin-polarised): from 16 s (32 atoms, 24 k-points, light settings) to 1.7 min (32 atoms, 90 k-points) on 16 vCPUs (Intel Xeon), summing to 5.0 min.", "r²SCAN+U search for the lowest filling of the orbitals, 2 runs (spin-polarised, light settings): 30 s (32 atoms, 6 k-points) and 64 s (16 atoms, 12 k-points) on 4 vCPUs.", "r²SCAN+U relaxation (16 atoms, 45 k-points, spin-polarised, 9 steps): 48 s on 16 vCPUs (Intel Xeon).", "r²SCAN+U single point with band energies, 4 runs (32 atoms, spin-polarised): from 48 s (20 k-points, bands at 15 k-points) to 92 s (90 k-points, bands at 71 k-points) on 16 vCPUs (Intel Xeon), summing to 4.5 min.", "r²SCAN+U+SOC single point with band energies, 2 runs (32 atoms, 20 k-points): 4.2 min (bands at 15 k-points) and 34 min (with a search for the band edges over many further k-points) on 16 vCPUs (Intel Xeon).", "Together these used 13 vCPU-hours."]}}